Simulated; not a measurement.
{"formula": "CsGeIBr2", "space_group": "P4/mmm", "property": "orbital make-up of the electronic states", "method": {"name": "r²SCAN+rVV10, with Löwdin's projections of the states", "program": "our DFT code", "known_error": "In our tests on 61 crystals, our DFT code and VASP agreed within 0.05 eV on a centre and 1 point on a share nine times in ten, but another choice of orbitals often changes a share by 10 to 60% of itself, and typically moves a centre by 0.1 eV, or by 0.3 for an early metal's d and 0.7 for a metal's p."}, "notes": ["Our DFT code projects the states on free atoms' orbitals, made orthogonal by Löwdin's method, and our own script averages over energy, so counts and shares are approximate.", "A shell's centre is the mean energy of the middle 80% of its filled states, over all its element's atoms, and its marks are the means around their 10% and 90% points. Its count includes its share of the bonds, so a formally empty shell has one too.", "Energies are from the valence-band top, and states are counted down to −17 eV. A shell may have gaps between its marks, so its centre is a mean and needn't be a level. Weight in a distant band can pull a mark far out, and the centre too.", "The shares of the highest filled and the lowest empty state are means over any states that are degenerate with them. Those within 0.3 eV can differ, since a flatter band nearby can outweigh that state.", "The rest of the states lies in shells that aren't named, such as most elements' outer s, or in no orbital, as between the atoms. Most metals' empty p shells aren't projected on, so their neighbours' counts and shares take in part of that weight.", "The empty d shell of Cs isn't projected on, so the other atoms' shares take in part of that weight.", "These states are calculated without spin–orbit coupling, which would split Br 4p, Cs 5p and I 5p."], "caution": "Some of these results are doubtful; see the notes after them.", "values": {"filled_shells": {"Cs 5p": {"electrons_per_atom": 6.0, "centre_eV": -8.78, "lower_mark_eV": -8.9, "upper_mark_eV": -8.7}, "Ge 4s": {"electrons_per_atom": 1.9, "centre_eV": -7.65, "lower_mark_eV": -11.2, "upper_mark_eV": -1.7}, "Ge 4p": {"electrons_per_atom": 1.8, "centre_eV": null, "lower_mark_eV": null, "upper_mark_eV": -2.4}, "I 5p": {"electrons_per_atom": 5.3, "centre_eV": -2.93, "lower_mark_eV": -5.2, "upper_mark_eV": -2.0}, "Br 4p": {"electrons_per_atom": 5.4, "centre_eV": -3.31, "lower_mark_eV": -5.4, "upper_mark_eV": -2.2}}, "shares_within_0.3_eV_of_the_valence_band_top_percent": {"Ge 4s": 33, "Br 4p": 33, "I 5p": 23, "Ge 4p": 8, "the rest": 2}, "shares_within_0.3_eV_of_the_conduction_band_bottom_percent": {"Ge 4p": 82, "Br 4p": 2, "I 5p": 1, "the rest": 14}, "shares_of_the_highest_filled_state_percent": {"Ge 4s": 37, "Br 4p": 37, "I 5p": 25, "the rest": 1}, "shares_of_the_lowest_empty_state_percent": {"Ge 4p": 85, "the rest": 15}}, "structure": {"cell": {"a": 5.521, "c": 5.847}, "sites": [["Cs", "1a", 0, 0, 0], ["Ge", "1d", 0.5, 0.5, 0.5], ["I", "1c", 0.5, 0.5, 0], ["Br", "2e", 0, 0.5, 0.5]], "relaxed_in": "r²SCAN+rVV10", "starting_structure": "a calculated one from the Alexandria database"}, "ground_state": {"method": "r²SCAN+rVV10", "program": "our DFT code", "energy_above_hull_meV_per_atom": 20, "magnetic_order": "none"}, "notes_on_the_results": {"notes": ["Part of Ge 4p lies far down, among the s bands, which pull its lower mark down to −14.6 eV, and can pull its centre too, which comes out at −5.53 eV, so neither is given as a value.", "The highest energy at which Cs 5p holds most of the states is −8.68 eV, with no empty range between that and the next filled states.", "At the valence-band top the band is so light that few k-points lie near it, so the shares within 0.3 eV of it may be off by 10 points.", "The remaining notes are on the crystal's structure and ground state.", "In r²SCAN+rVV10, a gap as narrow as this crystal's is often half the real one, or less."]}, "run_times": {"this_property": ["Our DFT code, r²SCAN+rVV10 single point with density of states (5 atoms, 5×5×5 k-mesh, 10×10×10 k-mesh for the density of states): 11 s on 16 vCPUs (Intel Xeon)."]}}